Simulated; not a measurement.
{"material": "amorphous SiO₂/largely crystalline HfO₂ with an oxide layer of 50% Ta and 50% Zr, at 10.9×10¹⁴ cations/cm²", "family": "thinner and thicker dipole layers between amorphous silica and largely crystalline hafnia", "design": {"dopant": "Ta", "codopant": "Zr", "share": 50, "cations": 12}, "added_cations_1e14_per_cm2": {"Ta": 5.44, "Zr": 5.44}, "method": "Learned potentials made this structure. NEP89 quenched the two films, and PET-MAD relaxed them, and then, with every mass set to 25 u, melted the middle of the stack at 5000 K, held it at 3200 K for 4.5 ps, cooled it to 1400 K in 9 ps and then to 100 K, and relaxed it. r²SCAN at 500 eV (PAW, Γ point, dipole correction) then relaxed it for up to 12 steps, towards 0.12 eV/Å. Atoms tagged 0 stayed where the potentials put them, and those tagged 2 moved as one body. The undoped stacks' and crystalline oxides' values were calculated beforehand in the DFT code, with the same PAW files. A threshold shift is the vacuum step of a blank, which is the same stack with a layer of HfO₂, less this stack's. The blank's layer has as many cations as this one. What HSE06 adds to the blank is taken from a blank with eight. No cell was tested for whether bonds still join the silica to the hafnia.", "check_against_measurements": "At this dose the method failed its check. With La, Al and Y, mean shifts from the blank were 0.37 V off, where predicting no shift gives 0.29, though the three came out in the measured order. From the stack with no layer, which wasn't the check's zero, they were 0.20 V off. The measured values were interpolated or scaled from other doses, and the other elements and quantities are unchecked at this one. Measured with Ta alone, in other stacks: about +0.1 V from a cap of unknown dose (Sato et al., VLSI Symposium 2008). No measured shift was compared for Zr.", "limits": "There is no silicon channel, gate metal or fixed charge, and the layer was put at the interface by hand. The potentials have no explicit long-range electrostatics. PET-MAD's energies favour large dipoles more than r²SCAN's do, so it probably exaggerates differences between layers. The slab's free faces can set its gap. The melt's height is fixed by an assumed volume for each oxide, which the added thickness mostly repeats.", "note": "This is one small glass. Its step scatters from glass to glass by 0.6 to 1.2 V, depending on the layer, so only the mean of many is a prediction. A state's shares are as the DFT code divides it among the atoms, and another division would give other shares.", "zero_of_the_shifts": "The blank only adds HfO₂ to HfO₂, which should shift nothing, yet its vacuum step lies 0.41 ± 0.05 V from that of the stack with no layer, for an unknown cause. So the zero of these shifts is unsure by about that much, and those from the blank were mostly more negative than the measured ones. This layer's mean shift is negative from the blank and positive from the stack with no layer, so the calculation doesn't show which way it moves a threshold.", "threshold_shift_of_all_cells_V": {"mean": -0.177, "standard_error": 0.065, "cells": 128, "mean_from_the_stack_with_no_layer": 0.232}, "r2SCAN": {"vacuum_step_hafnia_less_silica_eV": -1.464, "slab_gap_eV": 3.848, "highest_filled_state_shares": {"O": 0.95, "Si": 0.0, "Hf": 0.04, "Zr": 0.0, "Ta": 0.0}, "lowest_empty_state_shares": {"O": 0.37, "Si": 0.01, "Hf": 0.1, "Zr": 0.14, "Ta": 0.39}, "threshold_shift_V": -0.085, "largest_force_left_eV_per_angstrom": 0.493, "dopants": {"Ta": {"effective_coordination_number": 5.07, "oxygen_bond_angstrom": 1.937, "share_of_its_oxygens_on_Si": 0.23, "share_of_its_oxygens_on_Hf": 0.52}, "Zr": {"effective_coordination_number": 4.91, "oxygen_bond_angstrom": 2.053, "share_of_its_oxygens_on_Si": 0.32, "share_of_its_oxygens_on_Hf": 0.46}}, "Si_O_Si_bridges": 41, "oxygens_on_one_Si": 14, "O_O_bonds": 0}, "structure_from_the_learned_potentials": {"cell_angstrom": [10.5, 10.5, 31.0], "elements": "O Si O Si O O O Si O O Si Si O O Si Si O Si O Si O O O O O O Si O O Si Si O Si O O O O O O O O O Si O Si Si Si Si O O O O O O O O Si Si O O O O Si Si O O Si O O O O Si O O Hf O Hf O O O O O O O Hf Hf O Hf O O O O O O O O O O O Hf O Hf O O O Hf Hf O Hf O Hf O O O O Hf O O O O O Hf Hf Hf O Hf O Hf O O O O O Hf Hf O Hf Hf Hf O Hf O Hf O O O O O Zr O Zr O Zr O Zr O O O O O O O Ta Ta O O O O Zr O O Zr Ta Ta O Ta O O O O Ta O O", "tags": "100110101110011100010110001110011100100000011001011110001000101100111110121121111111111222122111222222212111222122212121222111112221211222211122111111111111111111111111111111111111111", "positions_angstrom": [[5.781, 0.797, 11.604], [8.084, 5.656, 6.674], [2.458, 1.23, 7.87], [2.304, 1.47, 13.985], [4.11, 6.298, 10.061], [4.621, 7.228, 5.579], [1.22, 0.826, 10.405], [8.967, 0.831, 7.258], [8.608, 7.263, 10.689], [5.498, 8.678, 10.787], [1.322, 2.271, 11.106], [7.81, 8.662, 6.875], [7.625, 8.585, 8.508], [9.87, 7.38, 16.236], [3.14, 6.388, 11.39], [6.609, 9.192, 9.678], [8.011, 5.58, 8.302], [2.859, 3.557, 5.841], [8.404, 7.239, 6.347], [6.289, 5.942, 15.352], [5.014, 1.647, 7.317], [5.936, 6.917, 19.844], [6.194, 7.554, 15.743], [6.356, 9.006, 6.243], [0.539, 3.223, 8.039], [4.599, 8.04, 8.042], [6.186, 2.293, 11.209], [8.872, 4.776, 10.586], [8.274, 9.806, 15.681], [5.016, 5.669, 5.993], [3.93, 6.607, 8.468], [5.382, 9.073, 18.289], [1.239, 7.383, 9.303], [2.238, 3.051, 9.991], [9.648, 1.973, 6.31], [4.716, 5.544, 7.571], [5.42, 3.345, 12.129], [10.43, 6.488, 9.026], [6.643, 5.344, 5.909], [5.637, 10.237, 8.832], [2.336, 6.854, 8.226], [2.965, 3.714, 7.452], [6.07, 1.26, 8.464], [7.798, 2.442, 11.295], [5.35, 9.812, 11.981], [10.417, 3.417, 6.52], [4.815, 8.59, 6.513], [8.856, 8.675, 11.506], [9.85, 0.458, 8.553], [7.692, 9.64, 10.834], [8.696, 3.93, 13.165], [1.995, 2.28, 12.58], [1.75, 7.04, 10.812], [3.967, 4.629, 5.246], [7.546, 1.38, 7.816], [0.984, 8.976, 9.118], [8.524, 4.16, 14.745], [3.644, 0.997, 6.728], [3.87, 9.921, 6.298], [9.304, 4.615, 6.289], [5.247, 5.292, 14.359], [1.226, 3.705, 5.537], [8.957, 6.058, 9.613], [8.926, 3.536, 11.605], [8.76, 9.914, 6.47], [3.258, 1.998, 5.481], [0.233, 10.25, 9.733], [3.851, 7.089, 17.3], [5.859, 2.36, 9.618], [5.996, 5.422, 16.918], [10.116, 9.564, 11.055], [2.073, 2.758, 8.405], [10.388, 4.717, 19.913], [3.173, 8.947, 23.932], [8.668, 3.512, 20.123], [8.294, 7.516, 22.064], [1.421, 7.833, 24.218], [1.337, 7.49, 21.902], [1.808, 10.296, 21.823], [4.968, 4.933, 21.787], [10.254, 2.152, 20.245], [8.458, 4.986, 21.625], [3.166, 2.077, 20.076], [3.204, 4.638, 20.022], [4.832, 0.77, 18.284], [3.157, 6.066, 21.603], [10.388, 9.485, 20.691], [10.172, 10.42, 25.32], [8.42, 4.018, 25.747], [4.919, 4.017, 25.754], [4.819, 10.238, 22.096], [8.423, 1.212, 25.696], [1.423, 9.272, 25.744], [3.258, 7.531, 20.223], [5.076, 2.848, 18.12], [1.002, 9.592, 16.341], [10.17, 8.947, 23.931], [8.42, 9.269, 25.746], [4.921, 6.46, 25.697], [3.172, 5.167, 25.323], [10.168, 1.17, 23.736], [3.173, 10.416, 25.323], [1.418, 6.461, 25.689], [8.548, 10.384, 21.903], [1.417, 1.213, 25.693], [10.401, 0.758, 21.676], [10.233, 6.106, 21.581], [9.549, 7.098, 19.899], [6.671, 10.418, 25.323], [3.174, 3.698, 23.932], [8.419, 2.582, 24.221], [1.117, 7.822, 18.474], [6.667, 3.698, 23.933], [3.173, 1.17, 23.741], [4.922, 9.268, 25.75], [9.59, 6.375, 18.014], [6.666, 6.421, 23.741], [8.585, 4.642, 18.112], [6.669, 8.949, 23.931], [4.798, 2.335, 22.121], [10.171, 6.42, 23.736], [8.42, 7.833, 24.22], [6.67, 5.166, 25.325], [1.716, 8.92, 20.067], [5.0, 7.465, 22.159], [8.561, 8.825, 20.47], [3.268, 0.691, 17.133], [4.915, 8.724, 20.591], [1.424, 4.019, 25.746], [3.172, 6.421, 23.739], [4.924, 1.211, 25.699], [8.642, 9.804, 18.602], [8.422, 6.458, 25.69], [4.861, 3.402, 20.284], [6.66, 5.974, 21.62], [10.172, 3.696, 23.931], [4.921, 7.83, 24.222], [1.423, 2.582, 24.219], [10.172, 5.167, 25.32], [7.831, 5.634, 14.96], [6.722, 0.799, 21.7], [5.762, 1.42, 20.033], [4.92, 2.58, 24.223], [6.67, 1.172, 23.739], [3.815, 1.989, 14.204], [1.581, 2.265, 22.07], [1.256, 0.114, 18.904], [6.197, 9.474, 13.354], [6.19, 9.513, 15.268], [3.787, 9.923, 12.35], [4.04, 3.928, 13.464], [10.365, 2.878, 11.352], [1.503, 3.457, 20.308], [10.024, 4.124, 15.36], [6.873, 3.606, 17.518], [3.017, 4.956, 12.107], [3.56, 7.373, 12.634], [9.11, 8.492, 13.116], [3.559, 10.119, 19.932], [2.609, 4.403, 15.125], [7.562, 3.177, 15.648], [6.675, 4.226, 19.858], [2.964, 8.838, 13.71], [3.338, 0.917, 21.636], [1.021, 5.568, 17.135], [8.099, 2.383, 21.824], [1.44, 4.928, 21.842], [1.534, 7.805, 14.607], [10.076, 8.76, 14.946], [7.696, 7.277, 17.942], [6.291, 0.557, 16.8], [1.982, 7.394, 16.761], [1.221, 3.866, 16.164], [1.366, 0.777, 17.219], [6.711, 9.55, 20.538], [5.807, 7.256, 17.936], [1.433, 1.978, 15.298], [9.928, 1.215, 16.826], [7.929, 2.095, 18.492], [4.106, 9.134, 15.109], [8.311, 0.533, 17.338], [1.784, 10.417, 13.825], [1.449, 2.843, 17.797]]}, "structure_after_r2SCAN": {"cell_angstrom": [10.5, 10.5, 31.0], "elements": "O Si O Si O O O Si O O Si Si O O Si Si O Si O Si O O O O O O Si O O Si Si O Si O O O O O O O O O Si O Si Si Si Si O O O O O O O O Si Si O O O O Si Si O O Si O O O O Si O O Hf O Hf O O O O O O O Hf Hf O Hf O O O O O O O O O O O Hf O Hf O O O Hf Hf O Hf O Hf O O O O Hf O O O O O Hf Hf Hf O Hf O Hf O O O O O Hf Hf O Hf Hf Hf O Hf O Hf O O O O O Zr O Zr O Zr O Zr O O O O O O O Ta Ta O O O O Zr O O Zr Ta Ta O Ta O O O O Ta O O", "tags": "100110101110011100010110001110011100100000011001011110001000101100111110121121111111111222122111222222212111222122212121222111112221211222211122111111111111111111111111111111111111111", "positions_angstrom": [[5.674, 0.75, 11.582], [8.084, 5.656, 6.674], [2.458, 1.23, 7.87], [2.192, 1.407, 13.892], [4.085, 6.247, 10.05], [4.621, 7.228, 5.579], [1.3, 0.725, 10.393], [8.967, 0.831, 7.258], [8.537, 7.252, 10.602], [5.472, 8.613, 10.717], [1.312, 2.195, 11.022], [7.81, 8.662, 6.875], [7.625, 8.585, 8.508], [9.556, 6.918, 16.021], [3.07, 6.331, 11.334], [6.583, 9.173, 9.643], [8.011, 5.58, 8.302], [2.859, 3.557, 5.841], [8.404, 7.239, 6.347], [6.173, 5.751, 15.027], [5.014, 1.647, 7.317], [5.534, 6.484, 19.419], [6.202, 7.325, 15.506], [6.356, 9.006, 6.243], [0.539, 3.223, 8.039], [4.599, 8.04, 8.042], [6.093, 2.243, 11.187], [8.912, 4.752, 10.579], [8.023, 9.592, 15.5], [5.016, 5.669, 5.993], [3.93, 6.607, 8.468], [5.195, 8.796, 17.648], [1.23, 7.391, 9.28], [2.252, 3.016, 9.981], [9.648, 1.973, 6.31], [4.716, 5.544, 7.571], [5.272, 3.284, 12.082], [10.43, 6.488, 9.026], [6.643, 5.344, 5.909], [5.637, 10.237, 8.832], [2.336, 6.854, 8.226], [2.965, 3.714, 7.452], [6.07, 1.26, 8.464], [7.695, 2.443, 11.274], [5.246, 9.74, 11.906], [10.417, 3.417, 6.52], [4.815, 8.59, 6.513], [8.776, 8.658, 11.414], [9.85, 0.458, 8.553], [7.638, 9.663, 10.797], [8.958, 3.673, 13.076], [1.958, 2.288, 12.508], [1.72, 7.073, 10.797], [3.967, 4.629, 5.246], [7.546, 1.38, 7.816], [0.984, 8.976, 9.118], [8.374, 3.948, 14.537], [3.644, 0.997, 6.728], [3.87, 9.921, 6.298], [9.304, 4.615, 6.289], [4.955, 5.236, 14.164], [1.226, 3.705, 5.537], [8.958, 6.035, 9.594], [8.938, 3.426, 11.481], [8.76, 9.914, 6.47], [3.258, 1.998, 5.481], [0.224, 10.235, 9.724], [3.878, 6.507, 16.996], [5.797, 2.354, 9.604], [6.025, 5.167, 16.571], [10.056, 9.554, 11.024], [2.073, 2.758, 8.405], [10.025, 4.269, 19.499], [2.84, 8.424, 23.476], [8.309, 3.08, 19.789], [7.997, 7.023, 21.473], [1.087, 7.31, 23.762], [1.054, 6.991, 21.572], [1.518, 9.781, 21.362], [4.601, 4.48, 21.424], [9.882, 1.735, 19.882], [8.158, 4.551, 21.241], [2.876, 1.615, 19.612], [2.86, 4.199, 19.624], [4.436, 0.447, 17.93], [2.808, 5.605, 21.186], [10.079, 8.977, 20.296], [9.838, 9.896, 24.864], [8.087, 3.494, 25.29], [4.586, 3.494, 25.298], [4.504, 9.762, 21.668], [8.089, 0.688, 25.239], [1.09, 8.748, 25.288], [2.896, 7.093, 19.83], [4.684, 2.547, 17.774], [0.281, 9.739, 15.903], [9.837, 8.424, 23.475], [8.086, 8.746, 25.29], [4.587, 5.937, 25.241], [2.839, 4.644, 24.866], [9.835, 0.647, 23.28], [2.84, 9.893, 24.867], [1.084, 5.938, 25.233], [8.224, 9.907, 21.353], [1.084, 0.69, 25.237], [10.087, 0.248, 21.207], [9.958, 5.655, 21.149], [9.852, 6.793, 19.407], [6.338, 9.894, 24.867], [2.84, 3.174, 23.476], [8.086, 2.058, 23.764], [1.404, 7.863, 17.649], [6.334, 3.175, 23.477], [2.839, 0.647, 23.284], [4.588, 8.745, 25.294], [9.316, 5.83, 17.714], [6.332, 5.898, 23.285], [8.16, 4.234, 17.836], [6.335, 8.426, 23.474], [4.436, 1.859, 21.69], [9.837, 5.896, 23.28], [8.086, 7.309, 23.764], [6.336, 4.643, 24.868], [1.366, 8.447, 19.563], [4.665, 6.979, 21.727], [8.277, 8.299, 19.857], [2.856, 0.414, 16.745], [4.568, 8.273, 20.222], [1.09, 3.496, 25.29], [2.839, 5.897, 23.283], [4.591, 0.688, 25.243], [8.478, 9.698, 18.3], [8.089, 5.935, 25.234], [4.507, 2.996, 19.929], [6.32, 5.484, 21.165], [9.839, 3.172, 23.475], [4.588, 7.307, 23.765], [1.089, 2.058, 23.763], [9.838, 4.644, 24.863], [7.625, 5.392, 14.446], [6.418, 0.284, 21.24], [5.438, 0.984, 19.616], [4.587, 2.057, 23.767], [6.336, 0.649, 23.283], [3.659, 1.986, 14.232], [1.288, 1.748, 21.604], [0.886, -0.17, 18.645], [6.058, 9.371, 13.272], [5.97, 9.338, 15.182], [3.674, 9.806, 12.225], [3.824, 3.836, 13.304], [10.3, 2.679, 11.096], [1.159, 2.998, 19.874], [9.717, 4.1, 15.45], [6.494, 3.215, 17.148], [2.8, 4.884, 11.976], [3.512, 7.249, 12.604], [8.943, 8.371, 12.991], [3.276, 9.673, 19.447], [2.26, 4.55, 15.101], [7.332, 2.939, 15.285], [6.305, 3.865, 19.57], [2.8, 8.736, 13.579], [3.006, 0.44, 21.173], [0.828, 5.23, 17.22], [7.715, 1.92, 21.446], [1.1, 4.435, 21.425], [1.374, 7.682, 14.507], [9.776, 8.417, 14.85], [7.627, 7.056, 18.064], [6.047, 0.491, 16.498], [2.042, 6.652, 16.301], [0.944, 3.649, 16.048], [0.979, 0.574, 17.001], [6.381, 9.023, 20.045], [5.661, 6.965, 17.582], [1.178, 1.957, 15.065], [9.623, 1.378, 16.684], [7.502, 1.808, 18.238], [3.929, 8.859, 14.992], [8.109, 0.388, 17.026], [1.747, 10.374, 13.707], [1.217, 2.59, 17.647]]}, "run_times": ["melt and quench of 2 cells with the learned potential PET-MAD, 64 runs (183 atoms): 2,191 to 5,471 s each on 4 vCPUs (AMD EPYC, Intel Xeon).", "r²SCAN relaxation, 128 runs (183 atoms): 156 to 1,100 s each on 16 vCPUs (AMD EPYC, Intel Xeon).", "HSE06 single point, 4 runs (183 atoms): 549 to 808 s each on 16 vCPUs (AMD EPYC)."]}